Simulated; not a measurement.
{"formula": "Rb2TiI4Br2", "space_group": "C2/m", "property": "effective masses", "method": {"name": "r²SCAN+rVV10 without spin–orbit coupling or phonons, as the bare bands' conductivity masses, averaged over each edge's carriers at 300 K", "program": "The DFT code and BoltzTraP2 26.3.1", "known_error": "In our tests against HSE06 with spin–orbit coupling, r²SCAN's mean masses were 8% off for the electrons of 12 semiconductors and 13% off for the holes of nine, which were mostly too light."}, "notes": ["A carrier's mass is the harmonic mean over directions.", "The distance to the next band is the least at one k-point, among the states within 0.1 eV of the edge.", "Spin–orbit coupling on its heavy atoms can change the masses markedly.", "Coordinates of k are in the reciprocal axes of the conventional cell.", "The remaining notes are on the crystal's structure and ground state.", "The gap of a halide in r²SCAN+rVV10 is typically 25 to 35% too narrow, by our tests.", "With spin–orbit coupling a gap in r²SCAN+rVV10 is usually too narrow, so it needn't be nearer the real one than the gap without."], "caution": "Some of these results are doubtful; see the notes after them.", "values": {"electron_mass_mₑ": 2.9, "electron_masses_by_direction_mₑ": {"along b": 1.1, "at 15° from c": 15, "at 15° from the normal to the bc plane": 33}, "electron_density_of_states_mass_mₑ": 5.5, "effective_density_of_conduction_states_at_300_K_per_cm3": 3.2e+20, "conduction_bottom_at": "zone-boundary point k = (1, 0, −0.5)", "distance_to_the_next_conduction_band_eV": 0.07, "hole_mass_mₑ": 1.4, "hole_masses_by_direction_mₑ": {"along b": 0.57, "at 6° from [10−1]": 3.3, "at 31° from [101]": 7.8}, "hole_density_of_states_mass_mₑ": 3.3, "effective_density_of_valence_states_at_300_K_per_cm3": 1.5e+20, "valence_top_at": "near k = (0.27, 0, 0.28)", "distance_to_the_next_valence_band_eV": 0.06}, "structure": {"cell": {"a": 12.873, "b": 7.915, "c": 6.491, "beta": 96.91}, "sites": [["Rb", "4i", 0.3451, 0, 0.7136], ["Ti", "2a", 0, 0, 0], ["I", "8j", 0.1008, 0.248, 0.7954], ["Br", "4i", 0.1465, 0, 0.2832]], "relaxed_in": "r²SCAN+rVV10", "starting_structure": "a calculated one from the Alexandria database"}, "ground_state": {"method": "r²SCAN+rVV10", "program": "dft", "energy_above_hull_meV_per_atom": 22, "magnetic_order": "none"}, "notes_on_the_results": {"notes": ["With spin–orbit coupling the valence top is at Γ, so the holes' masses may differ from these."]}, "run_times": {"this_property": ["r²SCAN+rVV10 single point with band energies, 5 runs (9 atoms, 30 k-points): from 9 s (bands at 55 k-points) to 44 s (bands at 320 k-points) on 16 vCPUs (Intel Xeon), summing to 1.9 min.", "r²SCAN+rVV10 single point with band energies (9 atoms, 30 k-points, bands at 1 k-point): 9 s on 4 vCPUs (Intel Xeon).", "BoltzTraP2, band interpolation and Boltzmann transport (9 atoms, 8 bands, 562 irreducible k-points): 9 s on 4 vCPUs (AMD EPYC).", "Together these used 31 vCPU-minutes."]}}